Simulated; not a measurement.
{"fragment": "CH3OH", "formula": "CH4O", "covered_by": "F*, 10 in the cell, or 9.9 a nm²", "face": "Rh(111)", "about": "Part of a network of reactions for the thermal atomic layer deposition of Rh on itself. The slab was cut from the crystal at rev-vdW-DF2's lattice (a = 3.811 Å), and is 6.6 Å thick, with its lowest 50% of atoms held. In rev-vdW-DF2's tests of this slab with Cl, CO and an adatom, a finer k-mesh than the energies' moved an energy of adsorption by up to 0.01 eV (0.6%), a wider cell (where the site was the same) by 0.04 eV (2.1%), and more held layers by 0.06 eV (3.0%), where the percentages are of those energies' mean size. The clean slab has no moment in rev-vdW-DF2, but r²SCAN+rVV10 has a magnetic state that is 3 meV an atom lower, which isn't used.", "method": "Plane-wave PAW DFT in our DFT code. rev-vdW-DF2 made the structures and vibrations, from starts that learned potentials proposed, and r²SCAN+rVV10, optB88-vdW and RPBE are single points on those structures. optB88-vdW is close kin to rev-vdW-DF2, so their agreement shows little. RPBE has no dispersion, so it binds large fragments too weakly, to the slab and to each other. A star marks what is adsorbed. Energies are electronic, with no zero-point energy unless they say so. PET-MAD ran with D3 dispersion. The slab is Rh64, with its lowest 32 atoms held, in a cell of 1.01 nm² by 25 Å, with a dipole correction. Its k-mesh is 2×2 shifted for structures and 3×3 shifted for energies, which are extrapolated from a Gaussian smearing of 0.2 eV. Each energy had a search for lower electronic states. rev-vdW-DF2's also tested for a magnet, and the other methods have spin only where it found one. In a bond or a structure the slab's atoms are marked (s) and the layer's (l), and z is from the slab's highest atom under the layer alone. Atoms count as bonded within 1.22 times the sum of their covalent radii plus 0.1 Å, and hollows of different stacking aren't told apart. Wavenumbers are with the slab held still, so by the reduced mass the stretch of a bond to one of its atoms is too low, by up to about half where that atom is much the lighter. The layer is held still too, so the stretch of a heavy atom's bond to one of its light atoms can be several times too low. The layer's copies are spectators, and whatever the equation names is added to them. Every structure has that same count, which stay whole on the slab but are arranged anew, and its energy is taken against the layer alone, as its own search arranged it, which needn't be the lowest way. What is added can squeeze the spectators into the rest of a small cell, which can cost more than on a wide face at this coverage. Only a metal atom that is added, bare or in a complex, may bond to spectators, and not if one of its ligands is their like. Any other bond to one counts as another species, and so as another step. Whether such a layer would form, or last at a process's temperature, isn't tested here.", "the_layer_alone_in_rev-vdW-DF2": {"copies_by_their_bonds": {"F to 2 Rh": 4, "F to 1 Rh": 3, "F to 3 Rh": 3}}, "known_errors": ["Against 9 binding energies of H, O and small molecules on Ru, Rh and Ir, derived from measurements, the mean absolute error was 0.33 eV (29% of the mean size) in rev-vdW-DF2, 0.49 (43%) in r²SCAN+rVV10, 0.33 (29%) in optB88-vdW and 0.29 (25%) in RPBE. In rev-vdW-DF2, all of them were too strong. RPBE's error is mostly that of NH₃ and two alkanes, which it binds too weakly or not at all. In rev-vdW-DF2, 7 differences between them of over 0.2 eV (0.61 on average) were 25% off, and 100% had the right sign. So rev-vdW-DF2 missed our pass mark (0.2 eV and 25%, with differences under 50% off and 85% right in sign). Trends between faces are barely tested. No measured case had a halogen, a precursor or a large ligand, or was on Mo or a compound.", "That check is of clean faces. Among spectators only two values were checked, water's binding among O on Ru and CO's barrier to burning among O on Rh (with 0.44 of a layer, against the measured 0.5), and the mean absolute error was 0.18 eV (20% of the mean size) in rev-vdW-DF2, 0.33 (37%) in r²SCAN+rVV10, 0.18 (21%) in optB88-vdW and 0.27 (30%) in RPBE. These are too few for a pass.", "A lower arrangement may exist. A fragment that is no step's reactant has seldom had such a start.", "Of 161 random states and tops on covered faces, a search twice as long from another seed found one lower by over 0.1 eV for 29 (18%), by 1.12 eV at most, and only a higher one for 25. It found one for 1 of the 2 that had none.", "In 14 random cases with no spin in the narrower cells, VASP's r²SCAN+rVV10 gave the saddles' heights over their two ends within 0.008 eV of this program's on average (1.0% of their mean size), and 0.04 eV at worst."], "search": "The learned potential PET-MAD relaxed 72 starts, and then 48 changes to the lowest. Another learned potential relaxed the lowest again. DFT relaxed 4 of the proposed structures.", "reaction": "CH3OH(g) → CH3OH*", "its_energy_eV": {"covered": {"rev-vdW-DF2": -1.6, "r²SCAN+rVV10": -1.75, "optB88-vdW": -1.67, "RPBE": -0.77, "range": "0.98 eV, 68% of their mean size (0.15 eV without RPBE)", "signs": "agree"}, "clean": {"rev-vdW-DF2": -0.66, "r²SCAN+rVV10": -0.82, "optB88-vdW": -0.7, "RPBE": -0.03}}, "rise_from_the_clean_face_eV": {"rev-vdW-DF2": -0.94, "r²SCAN+rVV10": -0.93, "optB88-vdW": -0.97, "RPBE": -0.74, "range": "0.23 eV, 26% of their mean size (0.04 eV without RPBE)", "signs": "agree"}, "in_rev-vdW-DF2": {"bonded": "O to 1 Rh", "bonded_on_the_clean_face": "O to 1 Rh", "bonds_to_the_slab_Å": {"O5–Rh(s)": [2.09]}, "own_bonds_Å": {"C1–H2": 1.1, "C1–H3": 1.1, "C1–H4": 1.09, "C1–O5": 1.45, "O5–H6": 1.01}, "bader_charge_e": 0.25, "bader_charges_e": {"C1": 0.44, "H2": 0.05, "H3": 0.07, "H4": 0.08, "O5": -1.03, "H6": 0.64}, "work_function_eV": {"the_layer_alone": 7.8, "with_it": 7.0}, "wavenumbers_cm-1": "108 146 197 215 239 381 770 947 1117 1130 1409 1411 1426 1439 2878 2964 3042 3097", "to_the_nearest_spectators_Å": ["H6–F(l) 1.53", "H6–F(l) 2.42", "H4–F(l) 2.44"], "structure_Å": "C1 0.00 0.00 3.23; H2 -0.62 -0.22 4.11; H3 0.97 -0.50 3.30; H4 0.10 1.08 3.11; O5 -0.73 -0.51 2.08; H6 -1.00 -1.47 2.23; Rh(s) -0.34 -0.35 0.03; F(l) -1.66 -2.82 1.91; F(l) 1.11 -2.61 1.89; F(l) -1.73 2.14 1.90"}, "run_times": ["a search for a fragment's layers with the learned potential PET-MAD (88 atoms): 1,709 s on 16 vCPUs (AMD EPYC).", "anneals by molecular dynamics, and relaxations with a learned potential, and not DFT (74 atoms): 104 s on one shared H100.", "relaxations with a learned potential, and not DFT, 2 runs (74 to 80 atoms): 1 to 2 s each on one shared H100.", "rev-vdW-DF2 relaxation of a slab in our DFT code, 8 runs (74 to 80 atoms): 43 to 184 s each on 16 vCPUs (AMD EPYC).", "rev-vdW-DF2 single point on a slab in our DFT code, with a search for lower electronic states, 4 runs (74 to 80 atoms): 21 to 682 s each on 16 vCPUs (AMD EPYC, Intel Xeon).", "a search for a fragment's poses with the learned potential PET-MAD (70 atoms): 238 s on 16 vCPUs (AMD EPYC).", "a search for a fragment's poses among spectators with the learned potential PET-MAD (80 atoms): 345 s on 16 vCPUs (Intel Xeon).", "r²SCAN+rVV10 single point on a slab in our DFT code, with a search for lower electronic states, 2 runs (74 to 80 atoms): 210 to 402 s each on 16 vCPUs (AMD EPYC, Intel Xeon).", "optB88-vdW single point on a slab in our DFT code, with a search for lower electronic states, 2 runs (74 to 80 atoms): 104 to 132 s each on 16 vCPUs (Intel Xeon).", "RPBE single point on a slab in our DFT code, with a search for lower electronic states, 2 runs (74 to 80 atoms): 65 to 83 s each on 16 vCPUs (Intel Xeon).", "rev-vdW-DF2 force constants of an adsorbate by finite differences in our DFT code (80 atoms): 808 s on 16 vCPUs (Intel Xeon)."]}